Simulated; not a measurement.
{"formula": "RbCoF3", "space_group": "Pm-3m", "property": "band gap", "method": {"name": "HSE06, without phonons or spin–orbit coupling", "program": "dft", "known_error": "In our tests on 44 magnetic insulators of 3d metals, HSE06 missed the measured gap, mostly an edge of absorption, by 0.7 eV on average, and was usually too wide."}, "notes": ["Those differ slightly, which adds to the error of any difference between the runs, and can by itself fail a check.", "Whether the gap is direct is judged in the zone of the magnetic cell, which is twice as large as the crystal's primitive cell and folds its bands.", "Excitations within a partly filled d shell can absorb light far below this gap.", "The remaining notes are on the crystal's structure and ground state.", "r²SCAN+U can choose the wrong magnetic order, or give one to a crystal that really has none."], "caution": "Some of these results are doubtful; see the notes after them.", "values": {"band_gap_eV": 5.11, "gap_type": "indirect, but nearly direct", "least_direct_gap_eV": 5.13, "sizes_of_the_largest_moments_within_atomic_spheres_μB": {"Co": 2.66}}, "measured": ["Measured on RbCoF3 (phase not stated): ordered moment 3 μB (for Co, 4.2 K)."], "structure": {"cell": {"a": 4.123}, "sites": [["Rb", "1a", 0, 0, 0], ["Co", "1b", 0.5, 0.5, 0.5], ["F", "3c", 0, 0.5, 0.5]], "relaxed_in": "r²SCAN+U (U = 2.3 eV on Co)", "starting_structure": "a calculated one from the Materials Cloud three-dimensional crystals database, as copied in the data set Massive Atomic Diversity"}, "ground_state": {"method": "r²SCAN+U", "program": "dft", "energy_above_hull_meV_per_atom": 0, "band_gap_eV": 3.91, "magnetic_order": "antiferromagnetic"}, "notes_on_the_results": {"notes": ["HSE06's state is the lower of two that were found with the d or f orbitals filled differently, by 260 meV per atom."]}, "run_times": {"this_property": ["HSE06 single point with band energies, 2 runs (10 atoms, 50 k-points, bands at 3 k-points, spin-polarised): 1.9 to 2.9 min each on 16 vCPUs (AMD EPYC).", "PBEsol+U single point (10 atoms, 16 k-points, spin-polarised): 2 s on 4 vCPUs (AMD EPYC).", "PBEsol+U search for the lowest filling of the orbitals (10 atoms, 16 k-points, spin-polarised, light settings): 39 s on 4 vCPUs (AMD EPYC).", "PBEsol+U single point, 3 runs (10 atoms, 16 k-points, spin-polarised): 5 to 7 s each on 4 vCPUs, summing to 18 s.", "Together these used 80 vCPU-minutes."]}}